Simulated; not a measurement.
{"formula": "ScPtZn2", "space_group": "Fm-3m", "property": "optical response and colour of a metal", "method": {"name": "r²SCAN", "program": "dft", "known_error": "In our tests on 21 metals, its reflectance near 633 nm missed the measured one by 4 percentage points in the median, but by 19 to 28 in copper, TiN and AuAl₂, and in an earlier test by 38 in VN."}, "notes": ["The spectrum is that of independent particles, without local fields or spin–orbit coupling. The free electrons' damping isn't calculated, but taken as 0.1 eV. The transitions between bands are smeared by 0.1 eV, and their lifetimes, which would smooth peaks and dips, are left out.", "A reflectance is a flat surface's at normal incidence, and the colour is that of its mirror reflection in daylight. They and ε are means over polarisations. The film is free-standing and has that mean ε, and the sunlight is AM1.5G. The sphere is far smaller than the wavelength, and a value for a range is a mean over photon energy.", "The lowest plasmon is taken as the first energy at which ε₁ rises through zero with an ε₂ under 2, or under 5 if that zero is sharp. The strongest peak of energy loss can lie far higher. Over 8 eV ε₁ often grazes zero, so the plasmon can be many eV wide, and another zero could have counted. Its energy hasn't been tested against measurement."], "structure": {"cell": {"a": 6.248}, "sites": [["Sc", "4a", 0, 0, 0], ["Pt", "4b", 0.5, 0.5, 0.5], ["Zn", "8c", 0.25, 0.25, 0.25]], "relaxed_in": "r²SCAN", "starting_structure": "a calculated one from the Open Quantum Materials Database"}, "values": {"unscreened_plasma_energy_of_free_electrons_eV": 5.35, "lowest_plasmon_eV": 15.06, "interband_onset_eV": null, "reflectance_percent": {"450 nm": 41, "550 nm": 57, "633 nm": 54, "650 nm": 52}, "permittivity_at_633_nm": {"ε1": 2.6, "ε2": 23}, "interband_ε2": {"0.5 eV": 20, "0.75 eV": 7.7, "1 eV": 7.9, "1.25 eV": 10, "1.5 eV": 13, "2 eV": 23, "3 eV": 9.3, "5 eV": 14}, "colour_CIELAB": {"L*": 79, "a*": -4, "b*": 14, "C*": 15}, "sunlight_absorbed_by_an_opaque_piece_percent": 46, "daylight_through_a_10_nm_film_percent": 27, "absorption_of_a_small_sphere_in_water_um2_per_um3": {"400 to 700 nm": 20, "700 to 1350 nm": 8.5}, "mean_interband_ε2_from_800_to_2500_nm": 10}, "ground_state": {"method": "r²SCAN", "program": "dft", "energy_above_hull_meV_per_atom": 53, "magnetic_order": "none"}, "notes_on_the_results": {"notes": ["The mean ε₁ first rises through zero at 1.27 eV, but with an ε₂ of 12 that is too damped to count as a plasmon. The lowest zero that is sharp, or has little loss, is the plasmon at 15.06 eV.", "Up to 8 eV, the mean ε₂ of the transitions between bands has local peaks of 23 at 2.0 eV and 14 at 5.0 eV. It is already over 1 at 0.3 eV, the lowest energy that is looked at, so no onset is given. A clear window, in which it stays under 1 just above the plasmon, is looked for only where the plasmon lies under 5 eV.", "Between 0.5 and 5 eV, a small sphere of it in water absorbs with its most prominent peak at 3.25 eV, where its cross-section for each volume is 37 μm² per μm³ and ε is 0.45 + 7.3i. The sphere's plasmon needs ε₁ near −3.5 and a small ε₂.", "The remaining notes are on the crystal's structure and ground state.", "The crystal's relaxation began in space group I4/mmm with 4 atoms in the primitive cell, and ended within 0.03 Å of the higher symmetry of space group Fm-3m.", "Another structure of this formula, one from OQMD in space group Pmmn, lies 29 meV per atom below the crystal."]}, "run_times": {"this_property": ["r²SCAN single point with independent-particle optics (4 atoms, 10×10×10 k-mesh, 30 empty bands, k·p interpolation between the k-points): 5.3 min on 4 vCPUs (Intel Xeon)."]}}